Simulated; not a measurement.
{"formula": "MgZn2Br6·6H2O", "space_group": "Immm", "property": "relaxed structure and formation energy", "method": {"name": "r²SCAN+rVV10", "program": "dft", "known_error": "On molecular and organic crystals with hydrogen in our tests, none with a Hubbard U, it put 14 formation energies 0.1 eV per atom below their measured enthalpies, and made volumes 5% too small, on average. Its competing phases and elements may have used any of our builds. Put on one zero, their energies agreed within 0.13 meV per atom in nine of ten, but about one magnetic run in fifty ended in another state."}, "notes": ["The hull is built from a list of measured and predicted phases of these elements, in the same method. Most of those were relaxed by a learned potential and then loosely by DFT, which in a few left the potential's cell as it was.", "The formation energy leaves out zero-point energy, which matters with so much hydrogen.", "The cohesive energy is relative to free atoms, and not to free molecules.", "A label such as O1 counts that element's sites, in the structure's order.", "Our list of phases has no other structure of this formula, so none was compared.", "In a crystal of molecules, the gap in r²SCAN+rVV10 was typically 35 to 45% narrower than by G₀W₀ in our tests."], "structure": {"cell": {"a": 7.613, "b": 10.109, "c": 10.613}, "sites": [["Mg", "2a", 0, 0, 0], ["Zn", "4j", 0.5, 0, 0.3488], ["O", "4i", 0, 0, 0.193], ["O", "8n", 0.1878, 0.1465, 0], ["H", "8l", 0, 0.0784, 0.2457], ["H", "16o", 0.2632, 0.1615, 0.0725], ["Br", "4f", 0.2449, 0.5, 0], ["Br", "8l", 0, 0.3098, 0.2845]], "relaxed_in": "r²SCAN+rVV10", "before_relaxation": {"source": "a calculated one from the Materials Project", "space_group": "Immm", "cell": {"a": 8.292, "b": 10.37, "c": 10.603}, "sites": [["Mg", "2a", 0, 0, 0], ["Zn", "4j", 0.5, 0, 0.3424], ["O", "4i", 0, 0, 0.1961], ["O", "8n", 0.1759, 0.1466, 0], ["H", "8l", 0, 0.0765, 0.2504], ["H", "16o", 0.2368, 0.1756, 0.0736], ["Br", "4f", 0.2233, 0.5, 0], ["Br", "8l", 0, 0.3086, 0.2875]]}}, "values": {"formation_energy_eV_per_atom": -1.173, "energy_above_hull_meV_per_atom": 0, "cohesive_energy_eV_per_atom": 3.37, "band_gap_eV": 4.31, "gap_is_direct": true, "least_direct_gap_eV": 4.31, "density_g_per_cm3": 3.02, "volume_Å3_per_atom": 15.13, "magnetic_order": "none", "dimensions_of_bonding": 0, "is_polar": false, "nearest_neighbours_Å": {"O–H": 0.97, "Mg–O": 2.05, "H–Br": 2.37, "Zn–Br": 2.39}, "neighbours": {"Mg": "6 O (2 at 2.05 and 4 at 2.06 Å) [MgO₆ octahedron]", "Zn": "4 Br (2 at 2.39 and 2 at 2.46 Å) [ZnBr₄ tetrahedron, angles 99 to 113°]", "O1 and O2": "2 H at 0.97 Å (105 to 110° apart) and 1 Mg at 2.05 to 2.06 Å", "H1 and H2": "1 O at 0.97 Å, facing 1 Br at 2.37 to 2.38 Å (O–H···Br 155 to 167°)", "Br1": "2 Zn at 2.46 Å (81° apart)", "Br2": "3 H (2 at 2.37 and 1 at 2.38 Å) (bonded to other atoms) and 1 Zn at 2.39 Å"}, "shortest_distances_of_other_pairs_Å": {"Zn–Zn": 3.21}, "lowest_mixture_of_other_formulas": [{"formula": "MgBr2·6H2O", "space_group": "C2/m", "share_of_atoms": 0.778, "formation_energy_eV_per_atom": -1.214, "structure_is_from": "the Materials Project"}, {"formula": "ZnBr2", "space_group": "I4_1/acd", "share_of_atoms": 0.222, "formation_energy_eV_per_atom": -1.011, "structure_is_from": "the Materials Project"}], "energy_above_that_mixture_meV_per_atom": -4}, "notes_on_the_results": {"notes": ["DFT reaches this structure both by itself and after a learned potential has taken the relaxation's first steps. No distortion of lower symmetry was looked for, except any that an order of spins or orbitals brings, so the crystal may be unstable against one.", "Through its 6 O, Mg shares no corner. Through its 4 Br, Zn shares an edge with 1 Zn.", "The strongest bonds, judged by their lengths, form separate MgO₆H₁₂ and Zn₂Br₆ groups, and the shortest contact between those is H–Br at 2.37 Å. Between atoms other than H it is O–Br at 3.28 Å.", "The formation energy is relative to hcp Mg, hcp Zn, O₂ molecules, H₂ molecules and solid Br₂.", "No moments survive from a start with parallel spins.", "The band gap is direct, at Γ."]}, "run_times": {"relaxation_and_ground_state": ["r²SCAN+rVV10 single point, 2 runs (27 atoms, 3×3×3 k-mesh, spin-polarised): 6 to 7 s each on 16 vCPUs (AMD EPYC).", "r²SCAN+rVV10 relaxation, 4 runs (27 atoms): from 5 s (3×3×3 k-mesh, 2 steps) to 15 s (16 k-points, 7 steps) on 16 vCPUs (AMD EPYC), summing to 40 s.", "r²SCAN+rVV10 single point with band energies (27 atoms, 3×3×3 k-mesh, bands at 45 k-points): 7 s on 16 vCPUs (AMD EPYC).", "r²SCAN+rVV10 single point with band energies (27 atoms, 3×3×3 k-mesh, bands at 5 k-points): 8 s on 4 vCPUs (AMD EPYC).", "Together these used 17 vCPU-minutes."]}}